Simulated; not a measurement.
{"formula": "Zr6MoAu", "space_group": "I4/mmm", "property": "orbital make-up of the electronic states", "method": {"name": "r²SCAN, with Löwdin's projections of the states", "program": "our DFT code", "known_error": "In our tests on 61 crystals, our DFT code and VASP agreed within 0.05 eV on a centre and 1 point on a share nine times in ten, but another choice of orbitals often changes a share by 10 to 60% of itself, and typically moves a centre by 0.1 eV, or by 0.3 for an early metal's d and 0.7 for a metal's p."}, "notes": ["Our DFT code projects the states on free atoms' orbitals, made orthogonal by Löwdin's method, and our own script averages over energy, so counts and shares are approximate.", "A shell's centre is the mean energy of the middle 80% of its filled states, over all its element's atoms, and its marks are the means around their 10% and 90% points. Its count includes its share of the bonds, so a formally empty shell has one too.", "Energies are from the Fermi level, and states are counted down to −12 eV, or −17 for Zr 4d and Mo 4d. A shell may have gaps between its marks, so its centre is a mean and needn't be a level. Weight in a distant band can pull a mark far out, and the centre too.", "Densities of states are of both spins, and are converged to about 5%, except beside narrow peaks and in dips. Those at the Fermi level are averaged over about 0.1 eV, so beside a steep edge they take in its tail.", "The rest of the states lies in shells that aren't named, such as most elements' outer s, or in no orbital, as between the atoms. Most metals' empty p shells aren't projected on, so their neighbours' counts and shares take in part of that weight.", "These states are calculated without spin–orbit coupling, which would split Au 5d."], "structure": {"cell": {"a": 4.703, "c": 15.282}, "sites": [["Zr", "4e", 0, 0, 0.2435], ["Zr", "8g", 0, 0.5, 0.1121], ["Mo", "2a", 0, 0, 0], ["Au", "2b", 0, 0, 0.5]], "relaxed_in": "r²SCAN", "starting_structure": "a calculated one from the Alexandria database"}, "values": {"filled_shells": {"Zr 4d": {"electrons_per_atom": 3.1, "centre_eV": -1.36, "lower_mark_eV": -3.4, "upper_mark_eV": -0.3}, "Mo 4d": {"electrons_per_atom": 5.5, "centre_eV": -1.37, "lower_mark_eV": -3.0, "upper_mark_eV": -0.4}, "Au 5d": {"electrons_per_atom": 9.5, "centre_eV": -5.42, "lower_mark_eV": -5.6, "upper_mark_eV": -4.4}}, "states_at_the_fermi_level_per_eV_per_atom": 0.95, "mean_states_per_eV_per_atom_in_ranges_from_the_fermi_level": {"−1.5 to 0 eV": 1.34, "−0.3 to 0 eV": 1.12, "0 to 0.3 eV": 0.94, "0 to 1.5 eV": 0.9}, "shares_at_the_fermi_level_percent": {"Zr 4d": 71, "Mo 4d": 11, "Au 5d": 2, "the rest": 17}, "states_at_the_fermi_level_per_eV_per_atom_of_its_element": {"Zr 4d": 0.9, "Mo 4d": 0.82, "Au 5d": 0.14}}, "ground_state": {"method": "r²SCAN", "program": "our DFT code", "energy_above_hull_meV_per_atom": 89, "magnetic_order": "none"}, "notes_on_the_results": {"notes": ["Within 1.5 eV of the Fermi level the density of states, per eV and atom and averaged over about 0.1 eV, is highest (1.87) at −0.70 eV. It stays above half of that from −1.28 to +0.23 eV. Within 1.5 eV of the Fermi level it is lowest (0.63) at +0.70 eV."]}, "run_times": {"this_property": ["Our DFT code, r²SCAN single point with density of states (8 atoms, 8×8×8 k-mesh, 15×15×15 k-mesh for the density of states): 14 s on 16 vCPUs (AMD EPYC)."]}}